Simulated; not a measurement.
{"material": "amorphous Ti₇₃Hf₂₇ oxide", "nominal_atomic_percent": {"Hf": 9.0, "O": 66.67, "Ti": 24.33}, "how_its_cells_were_made": "The learned potential PET-MAD-S 1.6 cooled 6 melts of about 100 atoms (starting temperature 3500 to 4000 K) at 77 to 88 K/ps, with its pressure corrected to DFT's, to 45% of their starting temperature, and then to 300 K in a few ps. VASP, in r²SCAN+rVV10 without spin, then relaxed each glass's atoms and volume at 0 K. Springs kept the hot anions from pairing. So fast a quench leaves more disorder than a real glass has, and the composition may really crystallise or unmix.", "cell": "Number 2 of 6. One cell's values scatter about the glass's.", "atoms_in_the_cell": {"Hf": 9, "O": 66, "Ti": 24}, "structure": {"method": "A learned potential's quench, last relaxed in r²SCAN+rVV10 by our DFT code.", "cubic_cell_side_angstrom": 10.612, "positions_angstrom": {"Hf": [[2.05, 5.66, 6.54], [5.83, 6.33, 9.83], [4.57, 9.32, 0.06], [3.8, 9.96, 5.57], [0.98, 9.58, 0.67], [9.31, 1.01, 9.39], [0.68, 0.94, 3.37], [3.57, 3.02, 5.04], [5.8, 8.42, 2.83]], "O": [[2.96, 9.5, 1.18], [1.77, 7.0, 4.9], [3.99, 8.04, 6.61], [4.71, 1.5, 3.8], [8.72, 4.92, 4.16], [9.1, 6.63, 2.1], [3.83, 4.75, 6.32], [5.11, 10.15, 1.99], [5.91, 10.5, 9.82], [5.5, 7.69, 0.89], [4.44, 7.84, 9.3], [0.93, 4.72, 8.06], [1.72, 0.78, 1.59], [5.43, 8.91, 4.78], [10.47, 5.53, 10.55], [9.63, 3.53, 6.2], [0.54, 0.35, 5.26], [3.96, 4.33, 3.42], [2.74, 10.3, 3.83], [7.38, 1.63, 8.27], [2.77, 6.23, 8.48], [6.48, 2.46, 0.25], [6.86, 8.86, 7.2], [10.03, 8.33, 4.3], [10.3, 10.18, 2.3], [7.5, 5.67, 0.45], [3.34, 1.35, 6.09], [10.17, 2.53, 3.64], [6.75, 3.6, 2.84], [1.06, 4.94, 3.28], [3.78, 2.62, 1.17], [7.55, 1.49, 5.41], [1.53, 3.69, 5.73], [7.34, 1.17, 2.81], [5.51, 4.36, 8.85], [9.74, 1.34, 7.34], [6.5, 6.01, 5.56], [7.52, 4.21, 7.06], [3.86, 7.23, 3.06], [4.06, 2.16, 9.05], [8.66, 7.17, 6.46], [1.54, 1.65, 7.82], [8.31, 9.95, 8.86], [4.95, 0.03, 7.21], [4.99, 4.97, 0.59], [9.22, 1.78, 0.6], [9.83, 7.14, 8.87], [9.63, 8.49, 0.56], [5.74, 6.46, 7.75], [6.3, 6.31, 2.89], [0.31, 10.57, 9.63], [1.02, 7.9, 2.14], [2.74, 5.52, 1.6], [10.04, 9.16, 7.01], [10.46, 5.73, 5.78], [5.6, 3.25, 5.56], [1.63, 8.01, 9.89], [2.26, 9.78, 6.96], [8.94, 3.94, 1.64], [3.21, 10.03, 9.2], [1.13, 3.29, 0.87], [7.7, 8.85, 2.8], [7.53, 7.47, 9.44], [2.3, 2.36, 3.45], [9.95, 3.04, 9.11], [1.23, 7.41, 7.33]], "Ti": [[6.53, 10.56, 8.2], [7.72, 2.39, 1.6], [8.98, 6.85, 0.03], [5.83, 7.63, 6.28], [3.32, 0.92, 8.05], [0.97, 6.45, 9.18], [0.54, 0.03, 6.96], [8.48, 5.38, 5.91], [8.56, 8.3, 8.05], [2.5, 3.66, 2.03], [4.96, 3.22, 10.35], [6.37, 2.2, 4.05], [9.42, 8.5, 2.55], [3.45, 0.51, 2.35], [2.9, 8.25, 8.27], [10.54, 7.64, 5.82], [5.65, 4.73, 6.97], [10.57, 4.1, 4.41], [7.82, 5.34, 2.37], [10.16, 3.68, 0.27], [0.42, 3.09, 7.45], [8.15, 2.38, 6.76], [1.98, 6.73, 3.02], [4.57, 5.64, 2.33]]}}, "density": {"method": "The volume that VASP's r²SCAN+rVV10 gave after the learned potential's quench.", "known_error": "It was 4% from the measured density (root mean square) in 45 oxide glasses and dense films.", "g_per_cm3": 5.3}, "thermal_conductivity": {"method": "Calculated by the harmonic theory of Allen and Feldman, in r²SCAN+rVV10 without spin, by our plane-wave PAW DFT code. That relaxed the cell's atoms again at its volume, to 0.003 eV/Å, and found its force constants by perturbation theory, at 500 eV and Γ. They were interpolated to 4×4×4 wavevectors, with the long-ranged forces of the Born charges. A mode's diffusivity sums its couplings to the others by the heat flux, and we gave that sum's delta function a Gaussian's standard deviation of 1.2 meV, which is four spacings of the lower half of the modes. The modes have Bose–Einstein statistics, and the structure is frozen at every temperature. Anharmonicity, the long free paths of sound waves, any electrons' heat and a film's interfaces are left out.", "known_error": "It usually reads low, and it failed its check on films. For about 55 bulk oxide glasses at room temperature, it gave a median 0.8 of the measured value, and 0.65 to 1.1 for eight in ten. About a quarter of those were measured as diffusivities, which we multiplied by our own heat capacities. For 19 oxide and nitride films the median was 0.8 too, but that range was 0.5 to 1.6, and it predicted the changes between one laboratory's films no better than assuming none. In–Zn and In–Ga–Zn oxides read 0.45 to 0.75, and no oxide of Hf or Zr could be checked. Other temperatures are nearly unchecked, and the cold values can be much lower still, as Si₃N₄'s was at 100 K.", "at_300_k_w_per_m_k": 0.962, "along_x_y_and_z_at_300_k_w_per_m_k": [0.969, 0.895, 1.02], "by_temperature_w_per_m_k": {"100 K": 0.414, "150 K": 0.614, "200 K": 0.767, "250 K": 0.88, "300 K": 0.962, "400 K": 1.07, "500 K": 1.13, "600 K": 1.17}}, "dielectric_response": {"method": "Perturbation theory in r²SCAN+rVV10 by our DFT code, on a shifted 2×2×2 mesh, with the ions' part from the harmonic modes at Γ. One soft mode can dominate that part in a cell.", "known_error": "These weren't themselves checked against measurements. In 356 oxide cells both constants were a median 2% above those of a method in VASP, whose static constant erred by about 25% against measured oxides. That one was 1.6 to 1.8 times too high for five of nine films with much La or Zr, and only 0.4 to 0.6 of the four highest measured constants, those of Nb₂O₅, SrTa₂O₆, LaLuO₃ and a bismuth borate.", "electronic_dielectric_constant": 4.98, "static_dielectric_constant": 20.7, "mean_born_charges_e": {"Hf": 5.29, "O": -2.54, "Ti": 5.0}}, "run_times": ["r²SCAN+rVV10 relaxation, perturbation theory with a field and Allen–Feldman sums in our DFT code (99 atoms): 396 s on 16 vCPUs (AMD EPYC)."]}